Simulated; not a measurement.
{"formula": "Ru4Al3B2", "space_group": "P4/mmm", "property": "surface energy and work function", "of": {"face": "(2 1 0)", "termination": "half a plane of Ru2Al, with B at 0.29 Å beneath it as cut"}, "method": {"name": "r²SCAN on a slab", "program": "dft", "known_error": "In our r²SCAN tests, work functions were 0.2 eV too low on average and up to 0.7 (37 faces of 16 crystals), and five elements' mean surface energies within 21% of measurement; compounds' are untested."}, "notes": ["The surface stress is rough: in our test on one face of a metal, it went from 0.8 to 1.9 N/m with the mesh and the thickness.", "The cut leaves half of one plane on each side, and a face that ends in a whole plane can have very different values.", "The cut breaks 28.8 Ru–Al (2.54 to 2.86 Å), 18.0 Ru–Ru (2.81 to 3.06 Å), 14.4 Ru–B (2.26 Å), 7.2 Al–B (2.33 to 2.62 Å) and 5.4 Al–Al (2.61 to 2.94 Å) bonds per nm², for the two new faces together.", "The slab is bare and stoichiometric. A learned potential (PET-OMat) chose its cut and starting positions, from which r²SCAN relaxed it. A reconstruction may have been missed, and no other thickness was tried."], "caution": "Some of these results are doubtful; see the notes after them.", "values": {"surface_energy_J_per_m2": 2.56, "work_function_eV": 4.54, "tensile_surface_stress_averaged_over_directions_N_per_m": 0.9, "outer_atoms_move_out_from_slab_middle_A": {"Ru": -0.42, "Al": 0.01}}, "structure": {"cell": {"a": 8.484, "c": 2.926}, "sites": [["Ru", "4j", 0.3239, 0.3239, 0], ["Ru", "4l", 0.2551, 0, 0], ["Al", "1b", 0, 0, 0.5], ["Al", "1d", 0.5, 0.5, 0.5], ["Al", "4o", 0.1536, 0.5, 0.5], ["B", "4k", 0.1942, 0.1942, 0.5]], "relaxed_in": "r²SCAN", "starting_structure": "a calculated one from the Materials Project", "slab": {"atoms": 108, "thickness_A": 11.4, "surface_cell": {"a": 2.93, "b": 37.94, "gamma": 90.0}}}, "ground_state": {"method": "r²SCAN", "program": "dft", "energy_above_hull_meV_per_atom": 0, "magnetic_order": "none"}, "notes_on_the_results": {"notes": ["The final run, on a finer mesh than the relaxation's, leaves forces of up to 0.15 eV/Å, so the moves are rough.", "Another cut of this face gives 2.59 J/m², as the mean of its two sides.", "Another cut of this face gives 2.56 J/m²."]}, "run_times": {"this_property": ["The learned potential PET-OMat, first guess at the structure, which DFT may not use (18 atoms): 9 s on 4 vCPUs (AMD EPYC).", "The learned potential PET-OMat, screening and relaxations of candidate slabs, 4 runs: from 57 s (at most 112 atoms, 1 face) to 3.6 min (at most 112 atoms, 8 faces) on 16 vCPUs, summing to 8.2 min.", "r²SCAN relaxation in a fixed cell, 3 runs (cell with vacuum, 6 steps): from 25 s (36 atoms, 52 k-points) to 86 s (108 atoms, 13 k-points) on 16 vCPUs (AMD EPYC), summing to 2.8 min.", "r²SCAN single point, 4 runs: from 18 s (18 atoms, 1,026 k-points) to 4.7 min (108 atoms, 38 k-points, cell with vacuum) on 16 vCPUs, summing to 6.8 min.", "r²SCAN single point, 5 runs: from 69 s (18 atoms, 1,045 k-points) to 5.0 min (36 atoms, 608 k-points) on 4 vCPUs, summing to 14 min.", "r²SCAN single point, 2 runs: 5 s (36 atoms, 684 k-points) and 8 s (108 atoms, 38 k-points, cell with vacuum) on one H100 GPU.", "r²SCAN relaxation in a fixed cell (36 atoms, 65 k-points, cell with vacuum, 6 steps): 1.9 min on 4 vCPUs (Intel Xeon 6975P-C).", "r²SCAN relaxation in a fixed cell, 2 runs (cell with vacuum): 61 s (72 atoms, 39 k-points, 5 steps) and 97 s (108 atoms, 13 k-points, 6 steps) on 16 vCPUs (AMD EPYC).", "Together these used 6.5 vCPU-hours and 13 s of an H100.", "These runs were for 6 cuts of its faces together."]}}